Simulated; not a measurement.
{"material": "amorphous In₈₀Al₁₁Sn₉ oxide", "nominal_atomic_percent": {"Al": 4.32, "In": 31.43, "O": 60.71, "Sn": 3.54}, "how_its_cells_were_made": "The learned potential PET-MAD-S 1.6 cooled 6 melts of about 100 atoms (starting temperature 3300 to 3600 K) at 72 to 78 K/ps, with its pressure corrected to DFT's, to 45% of their starting temperature, and then to 300 K in a few ps. VASP, in r²SCAN+rVV10 without spin, then relaxed each glass's atoms and volume at 0 K. Springs kept the hot anions from pairing. So fast a quench leaves more disorder than a real glass has, and the composition may really crystallise or unmix.", "cells": 6, "density": {"method": "The volume that VASP's r²SCAN+rVV10 gave after the learned potential's quench.", "known_error": "It was 4% from the measured density (root mean square) in 45 oxide glasses and dense films.", "g_per_cm3": 6.52}, "thermal_conductivity": {"method": "Calculated by the harmonic theory of Allen and Feldman, in r²SCAN+rVV10 without spin, by our plane-wave PAW DFT code. That relaxed each cell's atoms again at its volume, to 0.003 eV/Å, and found its force constants by perturbation theory, at 500 eV and Γ. They were interpolated to 4×4×4 wavevectors, with the long-ranged forces of the Born charges. A mode's diffusivity sums its couplings to the others by the heat flux, and we gave that sum's delta function a Gaussian's standard deviation of 1 to 1.1 meV, which is four spacings of the lower half of the modes. The modes have Bose–Einstein statistics, and the structure is frozen at every temperature. Anharmonicity, the long free paths of sound waves, any electrons' heat and a film's interfaces are left out.", "known_error": "It usually reads low, and it failed its check on films. For about 55 bulk oxide glasses at room temperature, it gave a median 0.8 of the measured value, and 0.65 to 1.1 for eight in ten. About a quarter of those were measured as diffusivities, which we multiplied by our own heat capacities. For 19 oxide and nitride films the median was 0.8 too, but that range was 0.5 to 1.6, and it predicted the changes between one laboratory's films no better than assuming none. In–Zn and In–Ga–Zn oxides read 0.45 to 0.75, and no oxide of Hf or Zr could be checked. Other temperatures are nearly unchecked, and the cold values can be much lower still, as Si₃N₄'s was at 100 K.", "numerical_tests": "In tests on three to fourteen oxide cells each, other k-points, a higher cutoff or HSE06 moved the value at 300 K by under 2%. Twice the atoms moved Al₂O₃'s by 2%, and SiO₂'s by −1 ± 8%. VASP's force constants, with our own sum, agreed within 3% in two cells.", "cautions": ["Some of these results are doubtful; see the notes after them."], "at_300_k_w_per_m_k": 0.767, "its_standard_error_over_the_cells": 0.008, "by_cell_at_300_k_w_per_m_k": {"1": 0.792, "2": 0.786, "3": 0.76, "4": 0.743, "5": 0.776, "6": 0.748}, "thermal_diffusivity_at_300_k_mm2_per_s": 0.311, "by_temperature_w_per_m_k": {"100 K": 0.419, "150 K": 0.556, "200 K": 0.653, "250 K": 0.721, "300 K": 0.767, "400 K": 0.824, "500 K": 0.855, "600 K": 0.873}, "notes_on_the_results": {"cautions": ["In cell 2, the Bragg reflections are near or over our limit for a glass, so there may be some crystalline order.", "In cell 5, some interpolated modes away from Γ are imaginary, and are left out."]}}, "minimum_thermal_conductivity": {"method": "Cahill and Pohl's formula, for comparison, with the speeds of sound from Voigt's averages of VASP's r²SCAN+rVV10 elastic constants. For those a learned potential proposed how the ions follow a strain.", "known_error": "For about 75 oxides and nitrides, the value at 300 K was a median 1.0 times the measured one, and 0.7 to 1.6 for eight in ten. Such cells' Young's moduli average about a fifth under the measured ones, so the speeds are probably a tenth low.", "longitudinal_and_transverse_speeds_km_per_s": [5.12, 2.61], "at_300_k_w_per_m_k": 0.92, "at_high_temperature_w_per_m_k": 1.0}, "thermodynamics": {"method": "Our harmonic sums over the same r²SCAN+rVV10 modes of our DFT code, at constant volume.", "known_error": "They weren't checked against measurements. They leave out anharmonicity, expansion, the glass transition and the configurational entropy.", "heat_capacity_j_per_g_k": {"100 K": 0.166, "150 K": 0.243, "200 K": 0.303, "250 K": 0.347, "300 K": 0.378, "400 K": 0.418, "500 K": 0.44, "600 K": 0.453}, "vibrational_entropy_at_300_k_j_per_k_and_mole_of_atoms": 21.2, "zero_point_energy_mev_per_atom": 63.9}, "vibrations": {"method": "Our sums over the same harmonic r²SCAN+rVV10 modes and Allen–Feldman diffusivities of our DFT code, with the cells pooled. A participation ratio is 1 where all atoms share a mode's energy equally.", "known_error": "They weren't checked against measurements. In four cells of various glasses, VASP's wavenumbers agreed within about 5 cm⁻¹ (root mean square). So small a cell describes the lowest band poorly, and overstates a localised mode's participation ratio.", "columns": ["per cent of the modes", "their mean diffusivity in mm²/s", "per cent of the conductivity at 300 K", "their mean participation ratio at Γ", "per cent of the infrared intensity at Γ, by the Born charges of every cell"], "by_wavenumber_per_cm": {"0 to 50": [1.6, 0.858, 5.8, 0.15, 0.2], "50 to 100": [9.1, 0.47, 17.4, 0.26, 1.3], "100 to 150": [11.7, 0.406, 19.0, 0.29, 2.2], "150 to 200": [9.6, 0.358, 13.4, 0.34, 4.3], "200 to 250": [8.0, 0.252, 7.6, 0.35, 5.2], "250 to 300": [6.7, 0.198, 4.8, 0.33, 8.5], "300 to 350": [6.8, 0.225, 5.2, 0.29, 10.2], "350 to 400": [7.2, 0.248, 5.7, 0.3, 13.0], "400 to 450": [6.9, 0.286, 5.8, 0.3, 14.1], "450 to 500": [6.7, 0.264, 4.9, 0.28, 12.7], "500 to 550": [6.3, 0.257, 4.0, 0.28, 7.5], "550 to 600": [6.2, 0.213, 3.0, 0.24, 6.3], "600 to 650": [5.2, 0.179, 1.9, 0.18, 5.7], "650 to 700": [3.9, 0.13, 0.9, 0.12, 3.8], "700 to 750": [2.3, 0.081, 0.3, 0.08, 2.5], "750 to 800": [1.2, 0.046, 0.1, 0.04, 1.3], "800 to 850": [0.6, 0.042, 0.0, 0.03, 1.1], "850 to 900": [0.1, 0.039, 0.0, 0.02, 0.2]}}, "dielectric_response": {"method": "Perturbation theory in r²SCAN+rVV10 by our DFT code, on a shifted 2×2×2 mesh, with the ions' part from the harmonic modes at Γ. One soft mode can dominate that part in a cell, so these are medians over every cell.", "known_error": "These weren't themselves checked against measurements. In 356 oxide cells both constants were a median 2% above those of a method in VASP, whose static constant erred by about 25% against measured oxides. That one was 1.6 to 1.8 times too high for five of nine films with much La or Zr, and only 0.4 to 0.6 of the four highest measured constants, those of Nb₂O₅, SrTa₂O₆, LaLuO₃ and a bismuth borate.", "electronic_dielectric_constant": 4.28, "static_dielectric_constant": 15.0, "mean_born_charges_e": {"Al": 2.85, "In": 3.25, "O": -2.12, "Sn": 3.99}}, "run_times": ["r²SCAN+rVV10 relaxation, perturbation theory with a field and Allen–Feldman sums in our DFT code, 6 runs (99 to 102 atoms): 550 to 770 s each on 16 vCPUs (AMD EPYC)."]}